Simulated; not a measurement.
{"formula": "ScInO", "space_group": "R-3m", "property": "relaxed structure and formation energy", "method": {"name": "r²SCAN", "program": "dft", "known_error": "On oxides and halides in our tests, it missed measured formation enthalpies by 0.07 eV per atom and volumes by 1% on average. Its competing phases and elements may have used any of our builds. Put on one zero, their energies agreed within 0.13 meV per atom in nine of ten, but about one magnetic run in fifty ended in another state."}, "notes": ["A learned potential took the relaxation's first steps, and DFT finished it. No distortion of lower symmetry was looked for, except any that an order of spins or orbitals brings, so the crystal may be unstable against one.", "The hull is built from a list of measured and predicted phases of these elements, in the same method. Most of those were relaxed by a learned potential and then loosely by DFT, which in a few left the potential's cell as it was.", "In our tests the cohesive energies of 22 transition metals missed by 0.4 eV per atom on average, and a compound carries its elements' errors in proportion.", "The states at the Fermi level are averaged over about 0.1 eV.", "The formation energy is relative to hcp Sc (ferromagnetic in r²SCAN, unlike the real metal; the moments lower that metal by about 40 meV per Sc atom), tetragonal In and O₂ molecules.", "Our list of phases has no other structure of this formula, so none was compared."], "structure": {"cell": {"a": 3.458, "c": 30.634}, "sites": [["Sc", "6c", 0, 0, 0.1223], ["In", "6c", 0, 0, 0.3719], ["O", "6c", 0, 0, 0.1951]], "relaxed_in": "r²SCAN", "before_relaxation": {"source": "a calculated one from the Alexandria database", "space_group": "R-3m", "cell": {"a": 3.501, "c": 30.493}, "sites": [["Sc", "6c", 0, 0, 0.122], ["In", "6c", 0, 0, 0.3713], ["O", "6c", 0, 0, 0.1955]]}}, "values": {"formation_energy_eV_per_atom": -2.217, "energy_above_hull_meV_per_atom": 102, "cohesive_energy_eV_per_atom": 5.31, "band_gap_eV": 0.0, "states_at_fermi_level_per_eV_per_atom": 0.44, "unenhanced_sommerfeld_coefficient_mJ_per_K2_per_mol_of_atoms": 1.03, "density_g_per_cm3": 5.52, "volume_Å3_per_atom": 17.63, "magnetic_order": "none", "dimensions_of_bonding": 3, "is_polar": false, "nearest_neighbours_Å": {"Sc–O": 2.06, "In–In": 3.09}, "neighbours": {"Sc": "4 O (3 at 2.06 and 1 at 2.23 Å), 3 In at 3.25 Å and 9 Sc (3 at 3.37 and 6 at 3.46 Å)", "In": "9 In (3 at 3.09 and 6 at 3.46 Å) and 3 Sc at 3.25 Å", "O": "4 Sc (3 at 2.06 and 1 at 2.23 Å) [OSc₄ tetrahedron, angles 104 to 115°]"}, "lowest_mixture_of_other_formulas": [{"formula": "Sc2O3", "space_group": "Ia-3", "share_of_atoms": 0.556, "formation_energy_eV_per_atom": -3.857, "structure_is_from": "the Materials Project"}, {"formula": "ScIn3", "space_group": "Pm-3m", "share_of_atoms": 0.444, "formation_energy_eV_per_atom": -0.396, "structure_is_from": "the Materials Project"}], "energy_above_that_mixture_meV_per_atom": 102}, "notes_on_the_results": {"notes": ["Through its 4 O, Sc shares edges with 3 Sc, and corners with 6 Sc (Sc–O–Sc 115°). That count leaves out In.", "No lower state came from starting with parallel spins. The first, coarse run had moments, which died in the relaxation."]}, "run_times": {"relaxation_and_ground_state": ["The learned potential PET-MAD, first guess at the structure, which DFT may not use (6 atoms): 18 s on 4 vCPUs (AMD EPYC).", "r²SCAN single point, 4 runs (6 atoms): from 4 s (100 k-points, spin-polarised) to 7 s (784 k-points) on 4 vCPUs (Intel Xeon 6975P-C), summing to 22 s.", "r²SCAN single point (6 atoms, 432 k-points, spin-polarised, light settings): 4 s on 16 vCPUs (AMD EPYC).", "r²SCAN relaxation, 2 runs (6 atoms): 7 s (784 k-points, 4 steps) and 8 s (432 k-points, spin-polarised, 6 steps) on 16 vCPUs (AMD EPYC).", "r²SCAN single point with band energies (6 atoms, 432 k-points, bands at 208 k-points): 8 s on 4 vCPUs (AMD EPYC).", "Together these used 8.3 vCPU-minutes."]}}